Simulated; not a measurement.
{"material": "amorphous HfAl₂O₅", "defect": "B in place of Al", "method": "These results are calculated by density functional theory, in the hybrid HSE06 unless a key names another functional. The film is modelled by 6 periodic cells, with no surface, which were chosen from 8 for a low energy and a wide gap. First the learned potential PET-MAD-S 1.6 quenched them from the melt at about 70 K/ps, with springs to keep hot anions from pairing. r²SCAN then aged each by keeping whichever of over 100 local disturbances lowered it, and r²SCAN+rVV10 relaxed it to zero stress. Plain r²SCAN then relaxed its atoms once more. Each site is a random Al atom of a cell. The film only relaxes about the defect, and isn't melted or annealed with it, so an impurity that was there during growth may be bonded otherwise. Our plane-wave PAW DFT code relaxed each charge at fixed volume and spin, first in r²SCAN (500 eV) from distorted starts and from the neighbouring charges' structures, and then in HSE06 (450 eV) from the best of those, at the k-point (¼, ¼, ¼), with Γ too for the band edges. Spin–orbit coupling and zero-point motion are left out. Charged cells have Kumagai and Oba's correction, and vertical levels that of Gake et al., both in our own code, with the film's dielectric constants from perturbation theory in r²SCAN, at Γ in one to three of its cells.", "known_error": "In our tests, mostly on vacancies, H and main-group guests in oxides and nitrides, a site's thermodynamic level in HSE06 moved by 0.05 eV in VASP at the same structures (root mean square), by 0.2 in a cell four times as large, and by 0.2 with 60% more starts, which moved a mean of six sites by 0.1. Most hardly moved, and a few by 1 eV or more. Those starts moved HSE06's vertical levels by 0.4 eV, and formation energies in both HSE06 and r²SCAN by 0.2, apart from two sites in Si₃N₄. Where we compared them, HSE06's gaps of such cells lay from about 1.5 eV under measured ones (SiO₂ and AlN) to about 1 over (Nb₂O₅), so whether a level near an edge is in a real film's gap isn't settled.", "check_against_measurements": "In HSE06, eleven vertical levels in amorphous oxides were 0.9 eV from measured absorption, photoemission and detrapping energies (root mean square), which misses our bar of 0.6, though an absorption also has the attraction that these leave out. The error in a change was 1.2 eV, against 2.1 for predicting none. HSE06's thermodynamic levels in two silicate glasses failed against redox potentials in melts: under 80% of pairs were in order, and changes were worse than predicting none. A melt compensates each charge and these cells don't, and the errors follow the defect's charge, by about 1 eV for each unit.", "definitions": "A level is the Fermi level at which two relaxed charges are equal in energy, whatever barrier lies between them. A vertical level keeps the atoms of its first charge, and has no attraction between electron and hole. Each method's edges are its own highest filled and lowest empty levels of the same cell with nothing added. They can be tail states, and they and the film's own traps can lie on the miscoordinated atoms that a fast quench leaves. U is the level at which a charge gains an electron less that at which it loses one. It is given only at sites where every carrier is on or beside the defect, and the spin on the B changes in both steps with no bond between anions made or broken, so its mean needn't be the difference of the mean levels. A carrier counts as spread if under about half of it lies in a sphere of 15 atoms' volume. So small a cell can't hold a shallow, hydrogen-like state. A state with no unpaired electron is spin-restricted. Each method has its own state of each charge, which is the lowest that it found, except that one with a spread carrier has to be 0.7 eV lower to count, and one with a carrier trapped elsewhere 0.5 eV. Charges that weren't tried can be lower, as the film itself can trap further carriers. A bond is any contact within 0.45 Å of the covalent radii's sum that no third atom bridges at over 80°. Formation energies have the Fermi level at the method's own valence edge, and exchange atoms with α-rhombohedral B and fcc Al. They leave out what the glass itself gained, where undoing the defect shows a gain. If the B held all the change, its formal valence would be the charge plus 3. An atom's spin or share is that in its Voronoi cell.", "charges_tried": ["+1", "0", "−1"], "site": "5 of 6", "place_angstrom": [1.32, 0.73, 10.4], "bonds_of_the_Al_that_was_there_in_r2scan": "O at 1.74, O at 1.78, O at 1.79, O at 1.80 Å", "the_host_cells_atoms_by_number_of_bonds_in_r2scan": {"Al": {"4": 15, "5": 12, "6": 1}, "Hf": {"5": 1, "6": 10, "7": 3}, "O": {"2": 6, "3": 56, "4": 8}}, "structure_before_relaxing_made_from_the_r2scan_host": {"lattice_angstrom": [[10.618, 0.159, -0.004], [0.159, 11.308, 0.23], [-0.005, 0.229, 10.898]], "positions_angstrom": {"Al1": [0.99, 9.96, 5.15], "Al2": [2.52, 11.26, 3.13], "Al3": [4.6, 9.72, 4.42], "Al4": [9.24, 10.96, 9.61], "Al5": [4.25, 2.27, 3.97], "Al6": [3.45, 5.4, 7.94], "Al7": [0.37, 10.29, 1.71], "Al8": [7.95, 9.86, 1.03], "Al9": [1.33, 5.86, 6.26], "Al10": [2.02, 4.98, 10.68], "Al11": [8.77, 0.58, 6.3], "Al12": [4.76, 6.37, 10.6], "Al13": [8.96, 1.45, 0.62], "Al14": [5.3, 5.09, 2.77], "Al15": [6.18, 1.04, 2.01], "Al16": [0.28, 8.64, 10.12], "Al17": [4.34, 3.21, 1.13], "Al18": [1.11, 1.17, 5.49], "Al19": [1.08, 3.37, 8.15], "Al20": [9.32, 8.65, 3.55], "Al21": [3.36, 9.65, 9.55], "Al22": [10.14, 5.83, 8.77], "Al23": [3.46, 7.29, 4.1], "Al24": [6.49, 0.38, 4.96], "Al25": [2.28, 7.64, 0.85], "Al26": [2.99, 8.5, 6.92], "Al27": [2.62, 1.19, 8.22], "Hf28": [7.99, 7.47, 10.2], "Hf29": [9.93, 8.75, 7.07], "Hf30": [6.82, 5.94, 7.63], "Hf31": [9.13, 1.92, 3.62], "Hf32": [6.51, 9.34, 7.4], "Hf33": [1.32, 2.82, 2.35], "Hf34": [6.52, 7.05, 4.59], "Hf35": [5.72, 0.67, 9.84], "Hf36": [5.57, 2.73, 7.17], "Hf37": [8.48, 2.88, 8.6], "Hf38": [5.12, 9.12, 1.51], "Hf39": [1.18, 5.87, 3.1], "Hf40": [9.1, 4.32, 5.71], "Hf41": [8.8, 5.41, 2.33], "O42": [9.84, 7.03, 2.91], "O43": [-0.4, 8.75, 5.03], "O44": [10.76, 5.18, 5.09], "O45": [4.16, 9.29, 8.01], "O46": [4.97, 4.94, 0.99], "O47": [6.89, 5.74, 3.03], "O48": [3.45, 5.52, 9.72], "O49": [10.42, 11.64, 10.9], "O50": [6.49, 10.65, 1.79], "O51": [8.18, 5.79, 0.59], "O52": [8.33, 10.14, 6.82], "O53": [2.52, 7.51, 2.63], "O54": [5.89, 7.5, 6.52], "O55": [1.64, 2.17, 9.41], "O56": [6.76, 1.24, 6.45], "O57": [10.59, 6.75, 7.27], "O58": [5.05, 4.78, 7.62], "O59": [10.23, 1.65, 1.87], "O60": [4.64, 5.96, 4.13], "O61": [2.31, 4.28, 3.22], "O62": [3.49, 8.68, 5.24], "O63": [6.07, 6.77, 9.51], "O64": [2.81, 6.82, 7.22], "O65": [4.97, 3.37, 2.82], "O66": [10.62, 11.42, 5.97], "O67": [7.7, 8.43, 4.06], "O68": [5.77, 10.23, 5.6], "O69": [8.99, 0.97, 8.14], "O70": [7.84, 5.96, 5.76], "O71": [7.95, 7.96, 8.06], "O72": [8.13, 0.37, 4.42], "O73": [9.1, 2.97, 10.39], "O74": [4.14, 7.57, 0.55], "O75": [10.39, 9.83, 8.73], "O76": [0.83, 8.78, 0.91], "O77": [2.26, -0.05, 4.84], "O78": [2.14, 8.4, 9.92], "O79": [8.38, 5.52, 8.87], "O80": [8.55, 3.84, 3.77], "O81": [9.14, 2.3, 5.74], "O82": [1.06, 10.2, 3.36], "O83": [5.16, 8.28, 3.45], "O84": [6.88, 8.38, 0.8], "O85": [0.81, 4.68, 9.48], "O86": [9.29, 9.92, 2.24], "O87": [1.63, 1.9, 6.98], "O88": [1.64, 6.0, 0.91], "O89": [4.33, 1.43, 8.38], "O90": [7.76, 1.75, 1.97], "O91": [5.18, 1.71, 0.68], "O92": [10.57, 4.48, 2.12], "O93": [4.48, 10.43, 10.74], "O94": [1.75, 0.12, 1.15], "O95": [4.0, 10.35, 2.89], "O96": [7.82, 0.41, 10.65], "O97": [10.08, 7.26, 9.83], "O98": [0.55, 2.11, 4.11], "O99": [2.31, 11.07, 9.36], "O100": [10.04, 3.94, 7.63], "O101": [2.12, 4.47, 7.22], "O102": [8.93, 9.39, 10.57], "O103": [7.35, 3.9, 7.08], "O104": [2.63, 3.32, 0.68], "O105": [5.53, 1.03, 3.66], "O106": [4.38, 2.61, 5.63], "O107": [2.01, 6.57, 4.81], "O108": [2.95, 1.66, 2.95], "O109": [6.58, 10.49, 9.0], "O110": [6.56, 2.34, 9.05], "O111": [1.36, 9.09, 6.71], "B112": [1.32, 0.73, 10.4]}}, "gap_in_hse06_ev": 5.74, "gap_in_r2scan_ev": 4.64, "levels": [{"charges": "+1/0", "above_valence_edge_in_hse06_ev": 0.89, "below_conduction_edge_in_hse06_ev": 4.85, "above_valence_edge_in_r2scan_ev": 0.17, "notes_on_hse06": ["Here a carrier lies mainly on the film's atoms beyond the defect's first neighbours at charge +1, in a trap that the film has anyway or that the defect made."]}, {"charges": "0/−1", "above_valence_edge_in_hse06_ev": 5.53, "below_conduction_edge_in_hse06_ev": 0.21, "above_valence_edge_in_r2scan_ev": 4.56}], "vertical_levels": [{"from_charge": "−1", "to_charge": "0", "above_valence_edge_in_hse06_ev": 3.07, "below_conduction_edge_in_hse06_ev": 2.67}], "states_in_hse06": [{"charge": "+1", "unpaired_electrons": 1, "carriers": "some trapped elsewhere in the film", "lowest_of_the_charges_tried_at_fermi_levels": "below 0.89 eV", "formation_energy_in_r2scan_ev": 2.25, "correction_included_in_hse06_ev": 0.05, "bonds_of_the_added_B": "O at 1.35, O at 1.39, O at 1.40 Å", "atoms_with_most_spin": [{"atom": "O44", "spin": 0.87, "from_the_added_atom_angstrom": 7.6, "bonds": "Al at 1.96, Hf at 2.12, Hf at 2.73 Å"}], "unpaired_electrons_tried_in_either_method": [1], "starts": {"HSE06": 4, "r²SCAN": 14}, "largest_force_ev_per_angstrom": 0.037, "relaxed_positions_of_atoms_that_moved_over_0.15_angstrom": {"Al7": [0.4, 10.0, 1.75], "Al9": [1.41, 6.04, 6.17], "Al10": [2.09, 4.71, 10.44], "Al13": [8.98, 1.57, 0.73], "Al19": [1.17, 3.54, 7.98], "Al21": [3.35, 9.83, 9.54], "Al22": [10.1, 5.91, 8.64], "Al25": [2.34, 7.56, 0.66], "Al27": [2.68, 1.51, 8.53], "Hf39": [1.19, 5.99, 2.79], "Hf40": [8.95, 4.23, 5.75], "O45": [4.08, 9.43, 7.99], "O49": [10.76, 11.35, 10.86], "O50": [6.49, 10.74, 1.57], "O53": [2.65, 7.5, 2.45], "O55": [2.36, 3.05, 9.23], "O57": [10.54, 6.75, 7.09], "O61": [2.19, 4.39, 3.31], "O73": [9.24, 2.99, 10.45], "O74": [4.19, 7.6, 0.39], "O76": [0.73, 8.46, 0.97], "O78": [2.1, 8.65, 9.92], "O81": [8.99, 2.26, 5.74], "O85": [0.77, 4.83, 9.29], "O87": [1.59, 1.84, 7.17], "O88": [1.79, 5.88, 0.71], "O89": [4.42, 1.3, 8.44], "O94": [1.83, -0.25, 1.02], "O96": [8.11, 0.46, 10.72], "O97": [10.04, 7.35, 9.65], "O98": [0.54, 2.21, 4.27], "O99": [2.27, 11.41, 9.71], "O101": [2.13, 4.58, 6.93], "O107": [1.84, 6.74, 4.63], "B112": [1.36, 0.08, 10.66]}}, {"charge": "0", "unpaired_electrons": 0, "lowest_of_the_charges_tried_at_fermi_levels": "above 0.89 eV and below 5.53 eV", "formation_energy_in_r2scan_ev": 2.42, "bonds_of_the_added_B": "O at 1.35, O at 1.39, O at 1.40 Å", "other_minima": [{"uncorrected_energy_over_this_in_hse06_ev": 0.18, "unpaired_electrons": 0}], "unpaired_electrons_tried_in_either_method": [0], "starts": {"HSE06": 3, "r²SCAN": 14}, "largest_force_ev_per_angstrom": 0.028, "relaxed_positions_of_atoms_that_moved_over_0.15_angstrom": {"Al7": [0.38, 10.07, 1.75], "Al9": [1.27, 5.94, 6.14], "Al10": [2.08, 4.75, 10.5], "Al13": [8.96, 1.58, 0.7], "Al19": [1.17, 3.52, 8.01], "Al27": [2.69, 1.48, 8.5], "O45": [4.07, 9.42, 8.01], "O49": [10.77, 11.37, 10.84], "O50": [6.49, 10.74, 1.58], "O55": [2.36, 2.99, 9.23], "O76": [0.74, 8.52, 0.99], "O78": [2.1, 8.6, 9.96], "O85": [0.78, 4.8, 9.35], "O87": [1.58, 1.83, 7.16], "O88": [1.76, 5.87, 0.78], "O89": [4.43, 1.29, 8.41], "O94": [1.83, -0.21, 1.01], "O96": [8.1, 0.46, 10.7], "O99": [2.28, 11.38, 9.7], "O101": [2.11, 4.57, 6.97], "O107": [1.9, 6.69, 4.71], "B112": [1.36, 0.08, 10.64]}}, {"charge": "−1", "unpaired_electrons": 1, "carriers": "on or beside the defect", "lowest_of_the_charges_tried_at_fermi_levels": "above 5.53 eV", "formation_energy_in_r2scan_ev": 6.98, "correction_included_in_hse06_ev": 0.21, "bonds_of_the_added_B": "O at 1.43, O at 1.50, O at 1.51 Å", "atoms_with_most_spin": [{"atom": "B112", "spin": 0.63}], "unpaired_electrons_tried_in_either_method": [1], "starts": {"HSE06": 1, "r²SCAN": 18}, "largest_force_ev_per_angstrom": 0.028, "relaxed_positions_of_atoms_that_moved_over_0.15_angstrom": {"Al7": [0.42, 10.04, 1.72], "Al9": [1.24, 5.95, 6.11], "Al10": [2.12, 4.74, 10.46], "Al13": [9.1, 1.43, 0.66], "Al19": [1.18, 3.54, 7.99], "Al21": [3.26, 9.86, 9.57], "Al25": [2.32, 7.53, 0.72], "Al27": [2.66, 1.51, 8.59], "Hf39": [1.19, 5.89, 2.92], "O45": [4.03, 9.44, 8.03], "O49": [10.63, 11.51, 10.95], "O53": [2.6, 7.46, 2.51], "O55": [2.53, 3.15, 9.11], "O76": [0.74, 8.49, 0.97], "O78": [2.11, 8.57, 9.94], "O85": [0.77, 4.77, 9.36], "O87": [1.55, 1.83, 7.21], "O88": [1.77, 5.85, 0.76], "O89": [4.41, 1.28, 8.43], "O94": [1.78, -0.24, 1.07], "O96": [8.0, 0.41, 10.66], "O99": [2.23, 11.39, 9.72], "O101": [2.07, 4.58, 6.91], "O107": [1.89, 6.7, 4.68], "B112": [1.3, 0.49, 10.72]}}]}